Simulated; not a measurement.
{"formula": "YCI", "space_group": "C2/m", "property": "orbital make-up of the electronic states", "method": {"name": "r²SCAN+rVV10, with Löwdin's projections of the states", "program": "our DFT code", "known_error": "In our tests on 61 crystals, our DFT code and VASP agreed within 0.05 eV on a centre and 1 point on a share nine times in ten, but another choice of orbitals often changes a share by 10 to 60% of itself, and typically moves a centre by 0.1 eV, or by 0.3 for an early metal's d and 0.7 for a metal's p."}, "notes": ["Our DFT code projects the states on free atoms' orbitals, made orthogonal by Löwdin's method, and our own script averages over energy, so counts and shares are approximate.", "A shell's centre is the mean energy of the middle 80% of its filled states, over all its element's atoms, and its marks are the means around their 10% and 90% points. Its count includes its share of the bonds, so a formally empty shell has one too.", "Energies are from the Fermi level, and states are counted down to −17 eV. A shell may have gaps between its marks, so its centre is a mean and needn't be a level. Weight in a distant band can pull a mark far out, and the centre too.", "Densities of states are of both spins, and are converged to about 5%, except beside narrow peaks and in dips. Those at the Fermi level are averaged over about 0.1 eV, so beside a steep edge they take in its tail.", "The rest of the states lies in shells that aren't named, such as most elements' outer s, or in no orbital, as between the atoms. Most metals' empty p shells aren't projected on, so their neighbours' counts and shares take in part of that weight.", "The d shell of Y is wide enough to take in part of the neighbours' states, so its weight in the filled states and at the Fermi level can be too high.", "These states are calculated without spin–orbit coupling, which would split I 5p."], "structure": {"cell": {"a": 7.242, "b": 3.893, "c": 10.47, "beta": 93.72}, "sites": [["Y", "4i", 0.145, 0, 0.1321], ["C", "4i", 0.4233, 0, 0.031], ["I", "4i", 0.1739, 0, 0.6675]], "relaxed_in": "r²SCAN+rVV10", "starting_structure": "a measured one from the Crystallography Open Database"}, "values": {"filled_shells": {"Y 4d": {"electrons_per_atom": 1.9, "centre_eV": null, "lower_mark_eV": null, "upper_mark_eV": -0.5}, "C 2p": {"electrons_per_atom": 3.1, "centre_eV": null, "lower_mark_eV": null, "upper_mark_eV": -2.1}, "I 5p": {"electrons_per_atom": 5.3, "centre_eV": -3.67, "lower_mark_eV": -4.9, "upper_mark_eV": -2.6}}, "states_at_the_fermi_level_per_eV_per_atom": 0.33, "mean_states_per_eV_per_atom_in_ranges_from_the_fermi_level": {"−1.5 to 0 eV": 0.19, "−0.3 to 0 eV": 0.29, "0 to 0.3 eV": 0.24, "0 to 1.5 eV": 0.25}, "shares_at_the_fermi_level_percent": {"Y 4d": 60, "C 2p": 30, "I 5p": 7, "the rest": 3}, "states_at_the_fermi_level_per_eV_per_atom_of_its_element": {"Y 4d": 0.59, "C 2p": 0.3, "I 5p": 0.068}}, "ground_state": {"method": "r²SCAN+rVV10", "program": "our DFT code", "energy_above_hull_meV_per_atom": 0, "magnetic_order": "none"}, "notes_on_the_results": {"notes": ["Part of Y 4d lies far down, among the s bands, which pull its lower mark down to −10.4 eV, and can pull its centre too, which comes out at −3.78 eV, so neither is given as a value.", "Part of C 2p lies far down, among the s bands, which pull its lower mark down to −10.0 eV, and can pull its centre too, which comes out at −5.00 eV, so neither is given as a value.", "Within 1.5 eV of the Fermi level the density of states, per eV and atom and averaged over about 0.1 eV, is highest (0.33) at the Fermi level. Within 1.5 eV of the Fermi level it is lowest (0.13) at −0.40 eV."]}, "run_times": {"this_property": ["Our DFT code, r²SCAN+rVV10 single point with density of states (6 atoms, 400 k-points, 2,527-point k-mesh for the density of states): 20 s on 16 vCPUs (AMD EPYC)."]}}